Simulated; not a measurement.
{"formula": "LaPdSbO6", "space_group": "P312", "property": "point defect", "of": {"defect": "interstitial H"}, "method": {"name": "HSE06 supercell at one k-point, with the atoms held where r²SCAN left them after a search in PBEsol, and corrected for its size", "program": "VASP 6.6.1, with our DFT code for the band gap and the permittivities, and pydefect 0.10.1 for the correction"}, "notes": ["Charges from +1 to −1 were calculated, in a supercell of 72 atoms whose images lie 10.5 Å apart. There, at one mean-value k-point, away from Γ, VASP relaxed eleven defect structures with PBEsol, and then, with r²SCAN, the best at each charge that the defect held. A relaxation stops, often at its first step in the second functional, once it is predicted to gain under 4 meV more in the first or 8 meV in the second, and that gain is counted. One that runs out of steps may have up to 50 meV left. The size correction (after Kumagai and Oba) uses a static permittivity of 12.9 to 15.3 by axis.", "Only its likeliest places were calculated, so a lower one may have been missed. Only the nearest neighbours are listed, so longer bonds may be left out.", "The remaining notes are on the crystal's structure and ground state.", "In our tests on compounds of Rh, Ir, Pd, Pt or Au with oxygen or a halogen, the gap in r²SCAN was typically 30 to 50% narrower than HSE06's, which may itself be too wide."], "caution": "Some of these results are doubtful; see the notes after them.", "structure": {"cell": {"a": 5.232, "c": 5.237}, "sites": [["La", "1a", 0, 0, 0], ["Pd", "1d", "1/3", "2/3", 0.5], ["Sb", "1f", "2/3", "1/3", 0.5], ["O", "6l", 0.3673, 0.0014, 0.7107]], "relaxed_in": "r²SCAN", "starting_structure": "a calculated one, made by putting other elements into a structure from the Materials Project or the Crystallography Open Database and relaxing it with the learned potential PET-OMat"}, "values": {"host_band_gap_eV": 3.55, "stable_charges": [1, 0, -1], "transition_levels": [{"charges": "+1/0", "above_valence_band_eV": 2.19, "below_conduction_band_eV": 1.36}, {"charges": "0/-1", "above_valence_band_eV": 3.05, "below_conduction_band_eV": 0.5}]}, "ground_state": {"method": "r²SCAN", "program": "our DFT code", "energy_above_hull_meV_per_atom": 0, "magnetic_order": "none"}, "notes_on_the_results": {"notes": ["VASP then ran HSE06 on three of the defect's structures and on the perfect cell, with the atoms held. Those are the states that were stable in r²SCAN or might become so, and the hybrid hasn't tested any other charge. The valence-band top is the perfect cell's highest level, moved by r²SCAN's step from its k-point to the true top, and the gap of 3.6 eV is HSE06's by our DFT code. These values leave out spin–orbit coupling, which narrows the ground state's gap by 0.05 eV.", "As the Fermi level rises through the gap, the defect's charge goes from +1 to 0, then −1. (+1/0) lies 2.19 eV above the valence-band top and 1.36 eV below the conduction-band bottom. (0/−1) lies 3.05 eV above the valence-band top and 0.50 eV below the conduction-band bottom.", "Counting from the valence-band top, the study from r²SCAN's energies, in the same gap, has (+1/0) at 2.35 eV; (0/−1) at 3.10 eV.", "At a charge of +1, it has 1 O at 1.01 Å. At a charge of 0, with one unpaired electron and 66% of the atoms' spin on one Pd, it has 1 O at 1.00 Å. At a charge of −1, it has 1 O at 1.03 Å.", "In the study in r²SCAN, the last electron at a charge of −1 is bound hardly more deeply, if at all, than one that traps itself in the perfect crystal, which gains 0.79 eV with its self-interaction avoided. So it may belong or pass to the host, and that charge may not be stable. In such a compound of Pd, HSE06's gap may be too wide as well as too narrow, and the levels' depths err with it."], "on_the_method": {"known_error": "This sort of defect wasn't checked systematically, but donors' levels deeper than 0.1 eV were 0.3 eV from measured ones on average, and anion vacancies' 0.5 eV."}}, "run_times": {"this_property": ["Our DFT code, r²SCAN single point (9 atoms, 81 k-points): 6 s on 4 vCPUs (AMD EPYC).", "Our DFT code, HSE06 single point with band energies (9 atoms, 81 k-points, bands at 7 k-points): 1.8 min on 16 vCPUs (AMD EPYC).", "Our DFT code, r²SCAN single point with band energies (9 atoms, 6×6×6 k-mesh, bands at 4 k-points): 10 s on 4 vCPUs (AMD EPYC).", "Our DFT code, r²SCAN DFPT Γ-point phonons, permittivity and Born charges with their ground state (9 atoms, 5×5×5 k-mesh, further k-points of its own for the field's response): 99 s on 4 vCPUs (Intel Xeon Platinum 8259CL).", "pydefect, finite-size charge corrections, 13 runs: 2 to 3 s each on 4 vCPUs, summing to 30 s.", "Its runs, timed or not, include those on the perfect crystal, and the semilocal search for the defect's structures."]}}